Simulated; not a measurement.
{"formula": "Ag2TeI8", "space_group": "C2/m", "property": "orbital make-up of the electronic states", "method": {"name": "r²SCAN+rVV10, with Löwdin's projections of the states", "program": "our DFT code", "known_error": "In our tests on 61 crystals, our DFT code and VASP agreed within 0.05 eV on a centre and 1 point on a share nine times in ten, but another choice of orbitals often changes a share by 10 to 60% of itself, and typically moves a centre by 0.1 eV, or by 0.3 for an early metal's d and 0.7 for a metal's p."}, "notes": ["Our DFT code projects the states on free atoms' orbitals, made orthogonal by Löwdin's method, and our own script averages over energy, so counts and shares are approximate.", "A shell's centre is the mean energy of the middle 80% of its filled states, over all its element's atoms, and its marks are the means around their 10% and 90% points. Its count includes its share of the bonds, so a formally empty shell has one too.", "Energies are from the valence-band top, and states are counted down to −12 eV, or −17 for Te 5s, Te 5p and I 5p. A shell may have gaps between its marks, so its centre is a mean and needn't be a level. Weight in a distant band can pull a mark far out, and the centre too.", "The shares of the highest filled and the lowest empty state are means over any states that are degenerate with them. Those within 0.3 eV can differ, since a flatter band nearby can outweigh that state.", "The rest of the states lies in shells that aren't named, such as most elements' outer s, or in no orbital, as between the atoms. Most metals' empty p shells aren't projected on, so their neighbours' counts and shares take in part of that weight.", "These states are calculated without spin–orbit coupling, which would split I 5p and Te 5p.", "The remaining notes are on the crystal's structure and ground state.", "r²SCAN+rVV10 puts Cu's and Ag's filled d levels too high, so such a compound's gap is typically 1 to 2 eV too narrow, and can close.", "With spin–orbit coupling a gap in r²SCAN+rVV10 is usually too narrow, so it needn't be nearer the real one than the gap without."], "caution": "The crystal's structure or ground state is in some doubt; see the notes after the results.", "values": {"filled_shells": {"Ag 4d": {"electrons_per_atom": 9.9, "centre_eV": -3.16, "lower_mark_eV": -3.9, "upper_mark_eV": -1.4}, "Te 5s": {"electrons_per_atom": 2.0, "centre_eV": -11.75, "lower_mark_eV": -13.9, "upper_mark_eV": -4.4}, "Te 5p": {"electrons_per_atom": 3.2, "centre_eV": null, "lower_mark_eV": null, "upper_mark_eV": -2.9}, "I 5p": {"electrons_per_atom": 5.2, "centre_eV": -1.84, "lower_mark_eV": -4.3, "upper_mark_eV": -0.4}}, "shares_within_0.3_eV_of_the_valence_band_top_percent": {"I 5p": 89, "Ag 4d": 9, "the rest": 1}, "shares_within_0.3_eV_of_the_conduction_band_bottom_percent": {"I 5p": 68, "Te 5p": 21, "Ag 4d": 3, "the rest": 7}, "shares_of_the_highest_filled_state_percent": {"I 5p": 93, "Ag 4d": 7, "the rest": 1}, "shares_of_the_lowest_empty_state_percent": {"I 5p": 66, "Te 5p": 23, "Ag 4d": 3, "the rest": 8}}, "structure": {"cell": {"a": 11.587, "b": 11.346, "c": 7.296, "beta": 109.91}, "sites": [["Ag", "4i", 0.1378, 0, 0.5873], ["Te", "2a", 0, 0, 0], ["I", "4i", 0.2502, 0, 0.3083], ["I", "4i", 0.4112, 0, 0.8168], ["I", "8j", 0.0814, 0.1889, 0.7953]], "relaxed_in": "r²SCAN+rVV10", "starting_structure": "a calculated one from the Alexandria database"}, "ground_state": {"method": "r²SCAN+rVV10", "program": "our DFT code", "energy_above_hull_meV_per_atom": 59, "magnetic_order": "none"}, "notes_on_the_results": {"notes": ["Part of Te 5p lies far down, among the s bands, which pull its lower mark down to −9.5 eV, and can pull its centre too, which comes out at −4.68 eV, so neither is given as a value.", "The remaining notes are on the crystal's structure and ground state.", "The crystal's relaxation moved far from the starting structure."]}, "run_times": {"this_property": ["Our DFT code, r²SCAN+rVV10 single point with density of states (11 atoms, 80 k-points, 392-point k-mesh for the density of states): 83 s on 16 vCPUs (Intel Xeon)."]}}